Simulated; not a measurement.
{"formula": "MnTe2", "space_group": "Pa-3", "property": "a structure, formation energy and energy above competing phases from up to four learned potentials", "method": {"name": "a look by learned potentials, starting from the crystal as relaxed in r²SCAN+rVV10", "program": "UPET 0.3.1; MACE 0.3.16; ASE 3.30", "run_in": "the learned potential PET-OMATPES", "as_run": ["Learned potentials relaxed the crystal again, with its symmetry kept, so the structure and all values here come from their relaxations and not from DFT's. They give no moments and no gap. This is PET-OMATPES's structure."], "in_general": "Up to four learned potentials, and not DFT, relax the crystal, its elements and its likeliest competing phases: PET-MAD 1.6 and PET-OMATPES, which learned r²SCAN, and PET-OMat and MACE-MPA-0, which learned PBE. The first that suits it gives the values. None has dispersion or tells magnetic orders apart. For nine in ten dense, nonmagnetic crystals, volume was within 1% of r²SCAN's, and energy above competing phases within 25 meV per atom. ASE relaxes each structure, and our own scripts compare their energies. A gas is taken as a solid, with a fixed correction to r²SCAN's gas in the potentials that learned that functional.", "caveats": ["In our tests against r²SCAN, PET-OMATPES's formation energies were typically 0.05 eV too low for each Mn (with a scatter of 0.07).", "The ground state's runs didn't search the filling of the open d or f shell, so a state of lower energy, perhaps with a gap, may have been missed."]}, "notes": ["potential | learned from | space group | volume (Å³ per atom) | formation energy (eV per atom) | height above the lowest mixture (meV per atom) | height above the formula's lowest other listed structure (meV per atom)", "In our tests against r²SCAN, PET-OMATPES's formation energies were typically 0.05 eV too low for each Mn (with a scatter of 0.07).", "Fixed settings of the potentials' relaxations of a crystal and its competing phases, unless a run says otherwise: BFGS moves the atoms and the cell together, in steps of up to 0.15 Å, until the forces are under 0.003 eV/Å or ten energies in a row lie within 0.04 meV per atom. It stops after 300 steps, or fewer in a cell of over 20 atoms, and has then settled only if its energy moved by under 2 meV per atom in the last fifth of those steps."], "structure": {"cell": {"a": 6.898}, "sites": [["Mn", "4a", 0, 0, 0], ["Te", "8c", 0.3837, 0.3837, 0.3837]], "relaxed_in": "r²SCAN+rVV10", "starting_structure": "a measured one from the Crystallography Open Database"}, "values": {"volume_in_a_learned_potential_at_its_own_relaxed_structure_in_Å³_per_atom": 28.63, "formation_energy_in_a_learned_potential_at_its_own_relaxed_structures_in_eV_per_atom": -0.451, "energy_above_competing_phases_in_a_learned_potential_at_its_own_relaxed_structures_in_meV_per_atom": 22}, "notes_on_the_results": {"notes": ["Learned potentials relaxed the crystal again, with its symmetry kept, so the structure and all values here come from their relaxations and not from DFT's. They give no moments and no gap. This is PET-OMATPES's structure.", "Relaxed MnTe₂: space group Pa-3, 12 atoms in the primitive cell, 28.63 Å³ per atom, 6.00 g/cm³", "{\"group\": \"Pa-3\", \"cell\": {\"a\": 7.004}, \"sites\": [[\"Mn\", \"4a\", 0, 0, 0], [\"Te\", \"8c\", 0.3854, 0.3854, 0.3854]]}", "Neighbours: Mn has 6 Te at 2.93 Å [MnTe₆ octahedron, angles 86 to 94°]. Te has 1 Te at 2.78 Å and 3 Mn at 2.93 Å.", "PET-OMATPES | r²SCAN | Pa-3 | 28.63 | −0.451 | 0 | 22", "PET-OMat | PBE | Pa-3 | 21.45 | −0.164 | 18 | 56", "MACE-MPA-0 | PBE | Pa-3 | 25.01 | −0.154 | 47 | 85", "Each potential's energies are on its own scale. It relaxed the elements too, and the listed phases that were likeliest to compete: 12 compounds of other formulas and 3 other structures of this formula. In PET-OMATPES the energy above these competing phases is 22 meV per atom, which is the height above the lowest other listed structure.", "PET-MAD is left out, since it learned from calculations without spin. Given the above, the following numbers count as no result, and can be far off. PET-MAD gave a volume of 20.95 Å³ per atom, a formation energy of −0.029 eV per atom, a height of 23 meV per atom above the lowest mixture and a height of −59 meV per atom above the formula's lowest other listed structure.", "In PET-OMATPES and PET-OMat, the lowest mixture is 87% Mn₅Te₈ (structure by analogy, space group C2/m) and 13% elemental Te (space group P3_121), by atoms. In MACE-MPA-0 and PET-MAD, it is 62% Mn₅Te₈ (structure by analogy, space group C2/m) and 38% MnTe₃ (structure by analogy, space group P2_1/c), by atoms. In each potential, the formula's lowest other listed structure is MnTe₂ (structure by analogy, space group P-3m1).", "Relaxing the crystal took 19 steps in PET-OMATPES (from PET-OMat's result), 15 steps in PET-OMat and 9 steps in MACE-MPA-0."]}, "run_times": {"this_calculation": ["The learned potentials MACE-MPA-0, PET-MAD, PET-OMat and PET-OMATPES, relaxation in each, 20 runs: from 16 s (4 atoms) to 55 s (32 atoms) on 4 vCPUs, summing to 8.8 min."]}}